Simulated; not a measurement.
{"subject": "Segregation of Ti to the coincidence interface of Ru(0001) with Ti-terminated TiN(111)", "series": ["Guests at the coincidence interface of Ru(0001) with Ti-terminated TiN(111), in which the guest changes", "Ti at the interfaces of Ru (hcp), in which the other material or the faces that meet changes"], "method": "Plane-wave PAW r²SCAN, at a cutoff of 510 eV, with no spin–orbit coupling, zero-point energy or entropy. The periodic cell has 187 sites and one guest for every 1.01 nm² of the interface, 10.8 Å from its images. Its size is fixed, and its second interface, whose atoms are held, is 12.9 Å away across the Ru. The learned potential PET-MAD proposed forms at the interface from 27 starts. r²SCAN relaxed 7 of those forms, mostly the likeliest to be lowest. The perfect crystal, in a cell of 96 sites, was searched likewise. The starts had the guest both on sites and in holes, and an atom that it replaces goes to the perfect crystal. A guest beside a vacancy wasn't tried, and a large one may lie lower there. Nor was it tried on the sites of the TiN or inside that, where it may lie lower. Relaxations ran to 0.015 eV/Å, looser than the program's default, on 4 k-points with a Gaussian smearing of 0.25 eV. Each energy is a single point on 25 k-points, at a smearing of 0.15 eV, with a search for lower electronic states, extrapolated to no smearing. In those the program solves a few k-points and interpolates to the rest, which isn't its default, and the search's trials take a coarser mesh. The other cells' meshes are about as dense. The other methods are such single points on r²SCAN's lowest structures, scaled to their own volume of Ru: PBEsol (480 eV, lengths × 0.9954) and RPBE (480 eV, lengths × 1.0116). Neighbours are an element's atoms up to 1.25 times as far as its nearest. A segregation energy is a form's energy less that of the guest's lowest form in the perfect crystal, so a negative one means that the interface binds it. Whether the guest would dissolve or precipitate isn't tested.", "known_errors": "In our tests on 6 cases at interfaces, twice the area moved the lowest segregation energy by 0.04 eV on average (8% of the mean size, and at most 0.11 eV), and the change in the work of separation by 0.07 eV on average (8% of the mean size, and at most 0.18 eV). Harder searches on other potentials found a form over 0.05 eV lower, in the bulk or at the interface, in none of 20 random cases, and on the faces in 4 of 20. None of those tests had a compound wire or SiO2. ", "lab_check": "Too few measurements could be compared to pass or fail our segregation energies at interfaces. Against the only one, a loosely measured enthalpy at Al's interface with Al₂O₃, r²SCAN bound the guest too weakly, by 57% of the measured size.", "clean_interface": {"method": "r²SCAN", "surface_cells_of_wire_and_partner": [16, 13], "angle_between_their_shortest_lattice_vectors_deg": 13.9, "wire_strain_percent": 0, "partner_principal_strains_percent": [0.3, 0.3], "wire_thickness_A": 12.9, "partner_thickness_A": 9.5, "wire_atoms_in_a_full_layer": 16, "wire_atoms_added_at_the_interface": 0, "wires_outer_layers": [{"atoms": 16, "spacing_from_the_partners_first_layer_A": 2.24}], "pairs_across_the_interface": {"Ru-N": {"shortest_A": 3.45}, "Ru-Ti": {"shortest_A": 2.41, "within_3.67_A": {"pairs_per_nm2": 53.3, "mean_A": 2.99}}}, "work_of_separation_J_m2": 5.19, "work_of_parting_one_layer_within_the_wire_J_m2": 4.95, "found_by": "learned potentials' searches over translations and the number of the wire's atoms, with the lowest forms relaxed in r²SCAN. The orientation and termination were chosen, and the interface was kept sharp."}, "in_the_perfect_crystal": [{"form": "in place of Ru", "r²SCAN": {"site_without_the_guest": {"neighbours": "12 Ru at a mean 2.67 Å", "Voronoi_volume_A3": 13.5}, "guest_to_neighbours_A": {"Ru": [2.66, 2.66, 2.66, 2.66, 2.66, 2.66, 2.72, 2.73, 2.73, 2.73, 2.73, 2.73]}, "guest_Voronoi_volume_A3": 13.8, "largest_move_of_the_host_A": 0.02, "guest_Bader_charge_e": 1.46, "guest_Hirshfeld_moment_muB": 0.0}, "PBEsol": {"guest_Hirshfeld_moment_muB": 0.0}, "RPBE": {"guest_Hirshfeld_moment_muB": 0.0}}], "at_the_interface": [{"form": "in place of Ru, 3.2 Å from the plane", "such_places_per_nm2": 2.96, "r²SCAN": {"site_without_the_guest": {"neighbours": "12 Ru at a mean 2.67 Å", "Voronoi_volume_A3": 13.5}, "guest_to_neighbours_A": {"Ru": [2.57, 2.68, 2.68, 2.69, 2.7, 2.7, 2.71, 2.71, 2.72, 2.73, 2.74, 2.74]}, "guest_Voronoi_volume_A3": 13.8, "largest_move_of_the_host_A": 0.09, "guest_Bader_charge_e": 1.46, "guest_Hirshfeld_moment_muB": 0.0, "segregation_energy_eV": -0.21}, "PBEsol": {"guest_Hirshfeld_moment_muB": 0.0}, "RPBE": {"guest_Hirshfeld_moment_muB": 0.0}}, {"form": "in place of Ru, 3.2 Å from the plane", "such_places_per_nm2": 2.96, "r²SCAN": {"site_without_the_guest": {"neighbours": "12 Ru at a mean 2.67 Å", "Voronoi_volume_A3": 13.5}, "guest_to_neighbours_A": {"Ru": [2.62, 2.63, 2.69, 2.69, 2.7, 2.7, 2.71, 2.71, 2.72, 2.72, 2.72, 2.74]}, "guest_Voronoi_volume_A3": 13.9, "largest_move_of_the_host_A": 0.09, "guest_Bader_charge_e": 1.46, "guest_Hirshfeld_moment_muB": 0.0, "segregation_energy_eV": -0.18}}, {"form": "in place of Ru, 3.2 Å from the plane", "such_places_per_nm2": 0.99, "r²SCAN": {"site_without_the_guest": {"neighbours": "12 Ru at a mean 2.67 Å", "Voronoi_volume_A3": 13.5}, "guest_to_neighbours_A": {"Ru": [2.63, 2.63, 2.63, 2.71, 2.71, 2.71, 2.71, 2.71, 2.71, 2.73, 2.73, 2.73]}, "guest_Voronoi_volume_A3": 13.8, "largest_move_of_the_host_A": 0.06, "guest_Bader_charge_e": 1.46, "guest_Hirshfeld_moment_muB": 0.0, "segregation_energy_eV": -0.14}}, {"form": "in place of Ru, 3.3 Å from the plane (the tightest site)", "such_places_per_nm2": 2.96, "r²SCAN": {"site_without_the_guest": {"neighbours": "12 Ru at a mean 2.66 Å", "Voronoi_volume_A3": 13.3}, "guest_to_neighbours_A": {"Ru": [2.52, 2.64, 2.64, 2.67, 2.68, 2.69, 2.7, 2.7, 2.73, 2.73, 2.73, 2.73]}, "guest_Voronoi_volume_A3": 13.6, "largest_move_of_the_host_A": 0.13, "guest_Bader_charge_e": 1.45, "guest_Hirshfeld_moment_muB": 0.0, "segregation_energy_eV": -0.08}}, {"form": "in place of Ru, 3.2 Å from the plane", "such_places_per_nm2": 2.96, "r²SCAN": {"site_without_the_guest": {"neighbours": "12 Ru at a mean 2.67 Å", "Voronoi_volume_A3": 13.5}, "guest_to_neighbours_A": {"Ru": [2.62, 2.64, 2.69, 2.69, 2.69, 2.7, 2.71, 2.71, 2.72, 2.73, 2.73, 2.74]}, "guest_Voronoi_volume_A3": 13.9, "largest_move_of_the_host_A": 0.11, "guest_Bader_charge_e": 1.46, "guest_Hirshfeld_moment_muB": 0.0, "segregation_energy_eV": -0.02}}, {"form": "in place of Ru, 3.3 Å from the plane", "such_places_per_nm2": 2.96, "r²SCAN": {"site_without_the_guest": {"neighbours": "12 Ru at a mean 2.67 Å", "Voronoi_volume_A3": 13.4}, "guest_to_neighbours_A": {"Ru": [2.55, 2.63, 2.65, 2.66, 2.68, 2.69, 2.7, 2.71, 2.71, 2.71, 2.74, 2.77]}, "guest_Voronoi_volume_A3": 13.6, "largest_move_of_the_host_A": 0.07, "guest_Bader_charge_e": 1.45, "guest_Hirshfeld_moment_muB": 0.0, "segregation_energy_eV": 0.04}}, {"form": "in place of Ru, 1.1 Å from the plane (the roomiest site)", "such_places_per_nm2": 2.96, "r²SCAN": {"site_without_the_guest": {"neighbours": "2 Ti at a mean 2.71 Å, 9 Ru at a mean 2.69 Å and 3 N at a mean 3.95 Å", "Voronoi_volume_A3": 14.3}, "guest_to_neighbours_A": {"Ru": [2.52, 2.61, 2.62, 2.63, 2.7, 2.75, 2.75, 2.78, 2.83], "Ti": [2.74, 2.95, 3.34]}, "guest_Voronoi_volume_A3": 14.7, "largest_move_of_the_host_A": 0.06, "guest_Bader_charge_e": 1.26, "guest_Hirshfeld_moment_muB": 0.0, "segregation_energy_eV": 0.28}}], "lowest_form": {"segregation_energy_eV": {"r²SCAN": -0.21, "PBEsol": -0.2, "RPBE": -0.18}, "agreement": "The methods agree on the sign. In r²SCAN, PBEsol and RPBE the interface binds the guest. They span 0.03 eV, or 14% of the largest."}, "cohesion": {"method": "The cell is parted between its two materials by 13 Å of vacuum, with a dipole correction, and relaxed. The change in the work of separation is the guest's energy on the faces less that in its lowest form at the interface (Rice and Wang's measure), so a positive one strengthens it and a negative one embrittles it. This is ideal brittle parting, with no plasticity, and it matters only as far as the guest gathers there. r²SCAN relaxed 3 of the potential's forms on the faces. The two materials stay joined at the cell's second interface.", "lab_check": "This sort missed its lab check, of the sign of a guest's effect on adhesion. With the guest in the lowest form that counted on either face, r²SCAN (in some cases r²SCAN+rVV10) had the right sign in 12 of 13 cases where it lowers a measured adhesion, and in 6 of 11 where it raises one (3 of 11 before we found values on oxides' faces unsound, and stopped counting them). With the guest kept on the wire's face those were 9 of 13 and 9 of 11. Most of the measurements are loose, and a bare face can be far more reactive than a real one.", "doubts": ["Some of these results are doubtful; see the notes after them."], "with_the_guest_on_the_face_of_the_wire": {"form": "in place of Ru, 2.0 Å beneath the outermost plane of the face of Ru", "r²SCAN": {"site_without_the_guest": {"neighbours": "12 Ru at a mean 2.66 Å", "Voronoi_volume_A3": 13.2}, "guest_to_neighbours_A": {"Ru": [2.54, 2.54, 2.55, 2.71, 2.72, 2.72, 2.72, 2.72, 2.72, 2.72, 2.72, 2.72]}, "guest_Voronoi_volume_A3": 13.5, "largest_move_of_the_host_A": 0.03, "guest_Bader_charge_e": 1.47, "guest_Hirshfeld_moment_muB": 0.0, "change_in_work_function_eV": -0.07, "segregation_energy_eV": -0.6}, "PBEsol": {"guest_Hirshfeld_moment_muB": 0.0}, "RPBE": {"guest_Hirshfeld_moment_muB": 0.0}, "change_in_work_of_separation_eV_per_guest": {"r²SCAN": -0.39, "PBEsol": -0.33, "RPBE": -0.35}, "at_this_coverage": {"r²SCAN": {"J_m2": -0.06, "percent_of_the_clean_work": -1.2}}, "agreement": "The methods agree on the sign. In r²SCAN, PBEsol and RPBE it lowers the work of separation of the interface. They span 0.06 eV, or 15% of the largest."}, "with_the_guest_on_the_face_of_the_other_material": {"form": "added, 2.1 Å beyond the outermost plane of the face of TiN", "r²SCAN": {"guest_to_neighbours_A": {"Ti": [2.69, 2.69, 2.7], "N": [3.65, 3.66, 3.66]}, "largest_move_of_the_host_A": 0.06, "guest_Bader_charge_e": -0.05, "guest_Hirshfeld_moment_muB": 1.98, "change_in_work_function_eV": -0.78, "segregation_energy_eV": 1.6}, "PBEsol": {"guest_Hirshfeld_moment_muB": 1.65}, "RPBE": {"guest_Hirshfeld_moment_muB": 1.79}, "change_in_work_of_separation_eV_per_guest": {"r²SCAN": 1.8, "PBEsol": 2.1, "RPBE": 1.84}, "at_this_coverage": {"r²SCAN": {"J_m2": 0.28, "percent_of_the_clean_work": 5.5}}, "agreement": "The methods agree on the sign. In r²SCAN, PBEsol and RPBE it raises the work of this parting, which isn't the easiest. They span 0.30 eV, or 14% of the largest."}, "notes_on_the_results": {"doubts": ["In r²SCAN, PBEsol and RPBE, on the faces, the cell without the guest is magnetic, and the guest can change its moments.", "The clean Ru parts more easily within itself, so this isn't where the joint would break, and its own atoms may also gain by staying on the other face."]}}, "structure": {"about": "The lowest form at the interface, relaxed in r²SCAN, in Å, from the guest outwards. The interface is normal to z.", "cell": [[10.817, 0.0, 0.0], [-5.409, 9.368, 0.0], [5.409, -3.123, 22.366]], "atoms": "Ti 0.00 0.00 0.00; Ru 1.24 0.81 2.10; Ru -2.68 0.01 -0.06; Ru 0.02 -1.61 2.15; Ru 0.03 -1.54 -2.20; Ru -1.33 0.81 -2.21; Ru -1.33 -2.35 -0.07; Ru 1.39 -2.32 -0.04; Ru 2.71 0.03 -0.07; Ru -1.42 0.89 2.14; Ru 1.38 0.80 -2.22; Ru 1.36 2.37 -0.12; Ru -1.33 2.39 -0.08; Ru -2.67 -1.56 2.07; Ru 2.70 -1.50 2.09; Ru -2.65 -1.53 -2.18; Ru 0.00 3.22 1.98; Ru 2.72 -1.52 -2.18; Ru 0.02 3.15 -2.21; Ti -0.64 -0.19 4.27; Ru 0.02 0.03 -4.33; Ru 2.68 3.10 1.96; Ru -4.05 0.81 2.05; Ru 4.05 0.81 2.07; Ru -4.01 -2.31 -0.09; Ru 1.42 -3.88 2.09; Ru -2.67 3.18 2.06; Ru -1.30 -3.87 -2.19; Ru -4.02 0.81 -2.18; Ru 1.39 -3.87 -2.19; Ru 0.05 -4.66 -0.07; Ru -4.02 2.37 -0.07; Ru 4.08 -2.29 -0.07; Ru -1.30 -4.00 2.06; Ru -2.68 3.16 -2.19; Ru 4.08 0.80 -2.19; Ru 2.74 3.14 -2.22; Ti 2.27 0.56 4.27; Ti 0.17 2.63 4.31; Ti 1.39 -2.31 4.30; Ru -1.31 -2.31 -4.37; Ru -2.67 0.03 -4.37; Ru 1.38 2.37 -4.34; Ru 1.39 -2.32 -4.37; Ru -1.34 2.38 -4.36; Ru 2.74 0.02 -4.37; Ru 2.75 -4.63 -0.08; Ru -5.39 0.04 -0.07; Ti -1.52 -2.99 4.29; Ti -2.77 1.97 4.32; N 1.01 -0.63 5.47; Ti -3.61 -0.85 4.32; N -1.10 1.51 5.48; N -1.94 -1.32 5.48; Ru 4.17 -3.79 2.06; Ru 4.08 -3.85 -2.20; Ru 5.44 -1.52 -2.19; Ru 5.50 -1.50 2.06; N 1.86 2.26 5.43; Ti 4.26 -1.59 4.28; Ru -4.01 -2.30 -4.35; Ti 3.14 3.52 4.30; Ru -4.03 2.37 -4.36; Ru 4.10 -2.30 -4.36; Ru 0.03 4.72 -4.33; N 0.13 -3.49 5.46; Ru -5.39 3.08 2.06; Ru -5.37 3.15 -2.18; Ru 1.38 0.81 -6.45; Ru -1.32 0.84 -6.47; Ru 0.04 -1.52 -6.48; Ti 0.59 -5.16 4.28; N 3.92 0.08 5.48; Ti 0.58 1.05 6.67; N -4.01 0.81 5.50; N 3.05 -2.82 5.46; Ti 5.17 1.29 4.32; Ru -5.36 0.03 -4.36; Ti -0.27 -1.82 6.68; Ru -2.68 4.72 -4.36; Ti -2.35 0.34 6.68; Ti 3.44 -4.50 4.29; Ru -6.74 2.36 -0.09; Ru 5.44 -4.63 -0.12; Ru -2.65 -1.51 -6.47; Ru 0.02 3.17 -6.42; Ru 2.75 -1.54 -6.48; Ti 2.67 -1.12 6.67; N -3.20 3.67 5.48; Ti -1.52 3.21 6.66; Ru -4.02 0.81 -6.50; Ru -2.69 3.16 -6.48; Ti 3.48 1.77 6.66; N -0.68 -0.14 7.92; Ti 1.79 -4.01 6.67; Ru 6.85 -3.89 1.96; Ru 6.80 -3.87 -2.21; Ti -1.11 -4.70 6.67; N 2.24 0.57 7.91; Ru -6.72 2.35 -4.35; N 5.95 -2.06 5.47; N 0.15 2.73 7.89; N 1.39 -2.31 7.91; Ru -5.37 4.70 -4.36; Ti -4.44 2.49 6.67; Ti 6.29 -3.72 4.30; Ru -5.34 -1.54 -6.47; Ru -1.31 5.51 -6.46; N -1.52 -3.02 7.91; Ru 0.03 0.06 -8.62; N -2.77 2.01 7.93; N -6.07 2.98 5.47; Ti 5.57 -0.40 6.68; N -3.60 -0.87 7.93; Ti 4.72 -3.28 6.66; Ru 1.33 2.38 -8.51; N 5.12 -5.00 5.43; Ru -5.39 3.13 -6.47; Ru -1.25 -2.36 -8.61; Ru 1.39 -2.31 -8.60; Ru 2.68 0.00 -8.61; Ru -2.64 0.07 -8.64; Ru -1.34 2.48 -8.61; N 3.06 3.46 7.89; N 4.31 -1.60 7.92; Ti 0.99 -0.62 9.15; Ru -8.06 4.69 -0.13; Ti -1.10 1.53 9.16; Ru -6.71 0.78 -6.48; Ru -4.03 5.49 -6.49; Ti -1.93 -1.34 9.16; N 0.55 -5.19 7.92; N 5.14 1.29 7.93; Ti 1.82 2.25 9.15; N 3.46 -4.48 7.91; Ru -3.91 -2.34 -8.61; Ru 0.09 4.76 -8.51; Ti 0.13 -3.51 9.15; Ru 4.12 -2.32 -8.62; Ru -4.06 2.37 -8.64; Ti 3.89 0.08 9.16; Ti 3.06 -2.81 9.15; Ti -4.02 0.81 9.19; Ru -5.34 -0.01 -8.64; Ru -2.66 4.79 -8.61; Ru -8.06 4.71 -4.33; N 0.58 1.07 10.34; Ti 7.63 -2.55 6.66; N -0.26 -1.81 10.36; N 8.02 -4.20 5.43; N -2.33 0.37 10.39; Ti 4.72 2.97 9.16; N 2.66 -1.14 10.36; Ru -8.08 3.12 -6.42; Ru -6.72 5.49 -6.46; N 6.38 -3.76 7.89; Ti 1.00 -0.66 -10.87; Ti 6.81 -5.44 6.63; N -1.52 3.23 10.35; Ti -1.10 1.48 -10.83; Ti 2.21 -5.68 9.16; N 3.45 1.76 10.35; Ti -1.96 -1.31 -10.82; Ti 5.97 -2.08 9.16; Ru -5.39 4.69 -8.62; Ru -6.80 2.29 -8.61; Ti 1.91 2.22 -10.84; N 1.78 -4.00 10.36; Ti -4.02 0.81 -10.84; N -4.48 2.49 10.39; Ti 5.14 -4.97 9.15; Ti 3.02 -2.80 -10.87; Ti -0.35 4.34 -10.84; N 5.58 -0.43 10.39; N 4.73 -3.30 10.34; Ti -3.21 3.65 -10.82; Ti -4.89 -2.05 -10.83; Ru -8.05 4.65 -8.51; Ru -9.40 5.51 -6.42; Ti -6.06 3.00 -10.83; Ti -6.88 0.09 -10.82; Ti 8.04 -4.23 9.15; N 7.65 -2.56 10.35; Ti -5.25 5.88 -10.87; N 6.80 -5.44 10.32; Ti -8.20 5.24 -10.84; N 9.68 -4.71 10.34"}, "run_times": ["relaxations with the learned potential PET-MAD, which propose the guest's sites, 3 runs (96 to 187 atoms): 136 to 182 s each on 16 vCPUs (AMD EPYC).", "r²SCAN relaxation, 5 runs (96 to 187 atoms): 80 to 884 s each on 8 vCPUs (AMD EPYC, Intel Xeon).", "r²SCAN single point, with a search for lower electronic states, in the DFT code, 2 runs (96 atoms): 664 to 1,200 s each on 8 vCPUs (AMD EPYC).", "PBEsol stresses of the perfect crystal, for its lattice, in the DFT code (2 atoms): 13 s on 16 vCPUs (AMD EPYC).", "PBEsol single point, with a search for lower electronic states, in the DFT code, 2 runs (96 atoms): 517 to 578 s each on 8 vCPUs (AMD EPYC).", "RPBE stresses of the perfect crystal, for its lattice, in the DFT code (2 atoms): 13 s on 16 vCPUs (AMD EPYC).", "RPBE single point, with a search for lower electronic states, in the DFT code, 2 runs (96 atoms): 588 to 621 s each on 8 vCPUs (AMD EPYC).", "r²SCAN relaxation, 8 runs (187 atoms): 271 to 456 s each on 16 vCPUs (AMD EPYC, Intel Xeon).", "r²SCAN single point, with a search for lower electronic states, in the DFT code, 5 runs (187 atoms): 74 to 136 s each on one H200.", "r²SCAN single point, with a search for lower electronic states, in the DFT code, 6 runs (187 atoms): 1,608 to 2,268 s each on 16 vCPUs (AMD EPYC).", "r²SCAN single point, with a search for lower electronic states, in the DFT code, in which at least one calculation stopped for want of memory (187 atoms): 1,732 s on 16 vCPUs (AMD EPYC).", "PBEsol single point, with a search for lower electronic states, in the DFT code, 3 runs (187 atoms): 44 to 73 s each on one H200.", "RPBE single point, with a search for lower electronic states, in the DFT code, 2 runs (187 atoms): 41 to 45 s each on one H200.", "RPBE single point, with a search for lower electronic states, in the DFT code, 2 runs (187 atoms): 42 to 76 s each on one H100.", "r²SCAN relaxation, 4 runs (187 atoms): 44 to 51 s each on one H200.", "r²SCAN relaxation, in which at least one calculation stopped for want of memory: 595 s on 16 vCPUs (AMD EPYC).", "r²SCAN relaxation (188 atoms): 2,671 s on 32 vCPUs (AMD EPYC).", "r²SCAN single point, with a search for lower electronic states, in the DFT code (188 atoms): 11,628 s on 32 vCPUs (Intel Xeon).", "r²SCAN relaxation (188 atoms): 64 s on one H100.", "r²SCAN single point, with a search for lower electronic states, in the DFT code (188 atoms): 352 s on one H100.", "PBEsol single point, with a search for lower electronic states, in the DFT code, 2 runs (187 to 188 atoms): 51 to 172 s each on one H100.", "RPBE single point, with a search for lower electronic states, in the DFT code (188 atoms): 5,997 s on 32 vCPUs (Intel Xeon)."]}